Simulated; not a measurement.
{"formula": "K4TlCl5", "space_group": "I4/m", "property": "relaxed structure and formation energy", "method": {"name": "r²SCAN+rVV10", "program": "our DFT code"}, "notes": ["A learned potential took the relaxation's first steps, and DFT finished it. No distortion of lower symmetry was looked for, except any that an order of spins or orbitals brings, so the crystal may be unstable against one.", "The values with spin–orbit coupling rest on a further run, with no atom moved. All the others leave it out. In our tests on six compounds, our DFT code and VASP differed by 0.01 eV per atom on average in the coupling's effect on the formation energy.", "The hull is built from a list of measured and predicted phases of these elements, in the same method. Most of those were relaxed by a learned potential and then loosely by DFT, which in a few left the potential's cell as it was.", "Without spin–orbit coupling, which lowers free atoms of Tl, Pb, Bi and Po, the cohesive energy is too high.", "A label such as Cl1 counts that element's sites, in the structure's order.", "The formation energy is relative to bcc K, hcp Tl and Cl₂ molecules.", "Our list of phases has no other structure of this formula, so none was compared.", "Without spin–orbit coupling, the gap in r²SCAN+rVV10 of a halide of Tl or Pb is typically about 10% too narrow.", "With spin–orbit coupling a gap in r²SCAN+rVV10 is usually too narrow, so it needn't be nearer the real one than the gap without."], "values": {"formation_energy_eV_per_atom": -2.066, "energy_above_hull_meV_per_atom": 7, "cohesive_energy_eV_per_atom": 3.33, "band_gap_eV": 4.44, "gap_is_direct": false, "least_direct_gap_eV": 4.46, "density_g_per_cm3": 2.91, "volume_Å3_per_atom": 30.7, "magnetic_order": "none", "formation_energy_with_spin_orbit_eV_per_atom": -2.048, "band_gap_with_spin_orbit_eV": 3.91, "least_direct_gap_with_spin_orbit_eV": 3.91, "dimensions_of_bonding": 3, "is_polar": false, "nearest_neighbours_Å": {"K–Cl": 3.1, "Tl–Cl": 3.13}, "neighbours": {"K": "6 Cl at 3.10 to 3.14 Å [KCl₆ octahedron]", "Tl": "6 Cl (2 at 3.13 and 4 at 3.19 Å) [TlCl₆ octahedron]", "Cl1": "2 Tl at 3.13 Å and 4 K at 3.14 Å", "Cl2": "5 K (1 at 3.10, 1 at 3.11 and 3 at 3.13 Å) and 1 Tl at 3.19 Å"}, "lowest_mixture_of_other_formulas": [{"formula": "KCl", "space_group": "Fm-3m", "share_of_atoms": 0.8, "formation_energy_eV_per_atom": -2.288, "structure_is_from": "the Materials Project"}, {"formula": "TlCl", "space_group": "Pm-3m", "share_of_atoms": 0.2, "formation_energy_eV_per_atom": -1.214, "structure_is_from": "the Materials Project"}], "energy_above_that_mixture_meV_per_atom": 7}, "structure": {"cell": {"a": 9.902, "c": 6.263}, "sites": [["K", "8h", 0.2003, 0.3973, 0], ["Tl", "2a", 0, 0, 0], ["Cl", "2b", 0, 0, 0.5], ["Cl", "8h", 0.1018, 0.6945, 0]], "relaxed_in": "r²SCAN+rVV10", "before_relaxation": {"source": "a calculated one from the Alexandria database", "space_group": "I4/m", "cell": {"a": 10.132, "c": 6.404}, "sites": [["K", "8h", 0.2, 0.3977, 0], ["Tl", "2a", 0, 0, 0], ["Cl", "2b", 0, 0, 0.5], ["Cl", "8h", 0.1019, 0.6953, 0]]}}, "notes_on_the_results": {"notes": ["Through its 6 Cl, Tl shares corners with 2 Tl (Tl–Cl–Tl 180°). That count leaves out K.", "The relaxed crystal is itself among the listed phases, one from Alexandria.", "No moments survive from a start with parallel spins.", "The band gap is indirect, from the zone-boundary point k = (0.5, 0.5, 0.5) to the zone-boundary point k = (0.5, 0, 0.5). The least direct gap lies at the zone-boundary point k = (0.5, 0, 0.5). Here k is in the reciprocal axes of the conventional cell."], "on_the_method": {"known_error": "On compounds with a large volume per atom in our tests, it missed measured formation enthalpies by 0.06 eV per atom and volumes by 1.7% on average. Its competing phases and elements may have used any of our builds. Put on one zero, their energies agreed within 0.13 meV per atom in nine of ten, but about one magnetic run in fifty ended in another state."}}, "run_times": {"relaxation_and_ground_state": ["The learned potential PET-MAD, first guess at the structure, which DFT may not use (10 atoms): 10 s on 4 vCPUs (AMD EPYC).", "Our DFT code, r²SCAN+rVV10 single point, 2 runs (10 atoms): 7 s (32 k-points, spin-polarised) and 9 s (24 k-points) on 4 vCPUs.", "Our DFT code, r²SCAN+rVV10 relaxation (10 atoms, 32 k-points, 6 steps): 9 s on 4 vCPUs (AMD EPYC).", "Our DFT code, r²SCAN+rVV10 relaxation (10 atoms, 160 k-points, 2 steps): 4 s on 16 vCPUs (AMD EPYC).", "Our DFT code, r²SCAN+rVV10 single point with band energies (10 atoms, 32 k-points, bands at 47 k-points): 5 s on 16 vCPUs (AMD EPYC).", "Our DFT code, r²SCAN+rVV10 single point with band energies (10 atoms, 32 k-points, bands at 27 k-points): 14 s on 4 vCPUs (Intel Xeon).", "Our DFT code, r²SCAN+rVV10+SOC single point with band energies, 2 runs (10 atoms, 24 k-points): 10 s (bands at 9 k-points) and 10 s (with a search for the band edges over many further k-points) on 16 vCPUs.", "Together these used 11 vCPU-minutes."]}}